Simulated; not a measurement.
{"formula": "La3Mg2Sn", "space_group": "Cmmm", "property": "relaxed structure and formation energy", "method": {"name": "r²SCAN", "program": "dft", "known_error": "On alloys and other crystals with few anions or none in our tests, it missed measured formation enthalpies by 0.05 eV per atom and volumes by 1.5% on average. Its competing phases and elements may have used any of our builds. Put on one zero, their energies agreed within 0.13 meV per atom in nine of ten, but about one magnetic run in fifty ended in another state."}, "notes": ["The values with spin–orbit coupling rest on a further run, with no atom moved. All the others leave it out.", "The hull is built from a list of measured and predicted phases of these elements, in the same method. Most of those were relaxed by a learned potential and then loosely by DFT, which in a few left the potential's cell as it was.", "The states at the Fermi level are averaged over about 0.1 eV.", "A label such as La1 counts that element's sites, in the structure's order.", "The formation energy is relative to double hcp La, hcp Mg and grey Sn.", "Our list of phases has no other structure of this formula, so none was compared.", "r²SCAN puts grey tin, the reference for Sn, about 0.1 eV per atom too far below white tin, the metal (against the real difference in Mehl et al., arXiv:2010.07168). So a metal's formation energy can be about 0.1 eV too high for each Sn atom, as our fit to measured intermetallics also finds, with a wide scatter. That changes its energy above the hull only where elemental Sn is a competing phase."], "values": {"formation_energy_eV_per_atom": -0.393, "energy_above_hull_meV_per_atom": 54, "cohesive_energy_eV_per_atom": 3.47, "band_gap_eV": 0.0, "states_at_fermi_level_per_eV_per_atom": 1.02, "unenhanced_sommerfeld_coefficient_mJ_per_K2_per_mol_of_atoms": 2.4, "density_g_per_cm3": 5.18, "volume_Å3_per_atom": 31.2, "magnetic_order": "none", "formation_energy_with_spin_orbit_eV_per_atom": -0.395, "band_gap_with_spin_orbit_eV": 0.0, "states_at_fermi_level_with_spin_orbit_per_eV_per_atom": 1.02, "dimensions_of_bonding": 3, "is_polar": false, "nearest_neighbours_Å": {"La–Sn": 3.38, "La–Mg": 3.41}, "neighbours": {"La1": "4 Sn at 3.44 Å, 4 Mg at 3.59 Å and 4 La at 3.74 Å", "La2": "2 Sn at 3.38 Å, 6 Mg (2 at 3.41 and 4 at 3.45 Å) and 4 La (2 at 3.74 and 2 at 3.96 Å)", "Mg": "8 La (2 at 3.41, 4 at 3.45 and 2 at 3.59 Å) and 2 Mg at 3.59 Å", "Sn": "8 La (4 at 3.38 and 4 at 3.44 Å)"}, "shortest_distances_of_other_pairs_Å": {"Mg–Sn": 3.93}, "lowest_mixture_of_other_formulas": [{"formula": "La5Sn3", "space_group": "P6_3/mcm", "share_of_atoms": 0.444, "formation_energy_eV_per_atom": -0.832, "structure_is_from": "the Materials Project"}, {"formula": "LaMg2", "space_group": "Fd-3m", "share_of_atoms": 0.333, "formation_energy_eV_per_atom": -0.15, "structure_is_from": "the Materials Project"}, {"formula": "LaMg", "space_group": "Pm-3m", "share_of_atoms": 0.222, "formation_energy_eV_per_atom": -0.125, "structure_is_from": "the Materials Project"}], "energy_above_that_mixture_meV_per_atom": 54}, "structure": {"cell": {"a": 5.365, "b": 16.257, "c": 4.292}, "sites": [["La", "2a", 0, 0, 0], ["La", "4i", 0, 0.3395, 0], ["Mg", "4j", 0, 0.1769, 0.5], ["Sn", "2c", 0.5, 0, 0.5]], "relaxed_in": "r²SCAN", "before_relaxation": {"source": "a calculated one from the Alexandria database", "space_group": "Cmmm", "cell": {"a": 5.328, "b": 16.021, "c": 4.332}, "sites": [["La", "2a", 0, 0, 0], ["La", "4i", 0, 0.3388, 0], ["Mg", "4j", 0, 0.1743, 0.5], ["Sn", "2c", 0.5, 0, 0.5]]}}, "notes_on_the_results": {"notes": ["DFT reaches this structure both by itself and after a learned potential has taken the relaxation's first steps. No distortion of lower symmetry was looked for, except any that an order of spins or orbitals brings, so the crystal may be unstable against one.", "The relaxed crystal is itself among the listed phases, one from Alexandria.", "No lower state came from starting with parallel or opposed spins. The first, coarse run had moments, which died in the relaxation."]}, "run_times": {"relaxation_and_ground_state": ["The learned potential PET-MAD, first guess at the structure, which DFT may not use (6 atoms): 12 s on 4 vCPUs (AMD EPYC).", "r²SCAN single point, 14 runs: from 7 s (6 atoms, 200 k-points, light settings) to 30 s (12 atoms, 96 k-points, spin-polarised, light settings) on 4 vCPUs (AMD EPYC), summing to 4.3 min.", "r²SCAN relaxation, 3 runs (6 atoms, 224 k-points, spin-polarised): from 25 s (2 steps) to 34 s (8 steps) on 16 vCPUs, summing to 87 s.", "r²SCAN relaxation (6 atoms, 80 k-points, 3 steps): 7 s on 4 vCPUs (AMD EPYC).", "r²SCAN single point with band energies (6 atoms, 240 k-points, bands at 202 k-points): 5 s on 16 vCPUs (AMD EPYC).", "r²SCAN single point with density of states (6 atoms, 96 k-points, 768-point k-mesh for the density of states): 13 s on 4 vCPUs (AMD EPYC).", "r²SCAN+SOC single point with density of states (6 atoms, 96 k-points, 768-point k-mesh for the density of states): 13 s on 16 vCPUs (AMD EPYC).", "Together these used 47 vCPU-minutes."]}}